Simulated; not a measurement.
{"formula": "AgMg2AlSe4", "space_group": "I-42m", "property": "core-level binding energy in X-ray photoemission", "of": {"line": "Ag 3d5/2"}, "method": {"name": "HSE06 without the valence electrons' spin–orbit coupling, with a core electron taken out of one atom in a supercell of 64 atoms, and the valence electrons relaxed (ΔSCF)", "program": "dft", "known_error": "In our tests without moments, this calculation in HSE06 put 15 measured lines of elements past Ti too low by 0.4 to 2.8 eV, so only differences between one element's crystals should be set against measurements."}, "notes": ["The hole leaves the supercell charged. The DFT code adds 0.35 eV for its periodic images, with the electrons' permittivity of 4.9 to 5.1 that it gives in r²SCAN.", "Counted from the valence band's top, an energy tells as much of that top as of the atom's charge, and a spectrum that is counted from the Fermi level would lie higher.", "The energies are the calculation's own, with no measured line to set their scale. In the supercell, the DFT code's search for a lower state of the electrons was off. Satellites, vibrations and surfaces are left out.", "The remaining notes are on the crystal's structure and ground state.", "r²SCAN+rVV10 puts Cu's and Ag's filled d levels too high, so such a compound's gap is typically 0.6 to 1.1 eV too narrow, and can close."], "structure": {"cell": {"a": 5.972, "c": 11.287}, "sites": [["Ag", "2a", 0, 0, 0], ["Mg", "4d", 0, 0.5, 0.25], ["Al", "2b", 0, 0, 0.5], ["Se", "8i", 0.2305, 0.2305, 0.3775]], "relaxed_in": "r²SCAN+rVV10", "starting_structure": "a calculated one from the Alexandria database"}, "values": {"binding_energy_from_the_valence_band_top_eV": 364.65, "counted_from": "the valence band's top"}, "ground_state": {"method": "r²SCAN+rVV10", "program": "dft", "energy_above_hull_meV_per_atom": 10, "magnetic_order": "none"}, "notes_on_the_results": {"notes": ["The same calculation in plain r²SCAN gives 367.30 eV. Part of that difference is the core's own, and alike in all of the element's crystals."]}, "run_times": {"this_property": ["HSE06 single point (8 atoms, 32 k-points): 18 s on 16 vCPUs (AMD EPYC).", "r²SCAN DFPT permittivity and Born charges with their ground state (8 atoms, 5×5×5 k-mesh, further k-points of its own for the field's response): 19 s on 16 vCPUs (AMD EPYC).", "pydefect, image-charge correction: 2 s on 4 vCPUs (AMD EPYC).", "HSE06 ΔSCF core-level binding energy from a ground state and a spin-polarised core-hole run (64 atoms, 4 k-points): 38 min on 32 vCPUs (Intel Xeon).", "r²SCAN+rVV10 single point (8 atoms, 32 k-points): 6 s on 4 vCPUs (AMD EPYC).", "r²SCAN single point (8 atoms, 32 k-points): 6 s on 4 vCPUs (AMD EPYC).", "r²SCAN ΔSCF core-level binding energy from a ground state and a spin-polarised core-hole run (64 atoms, 4 k-points): 96 s on 16 vCPUs (AMD EPYC).", "Together these used 21 vCPU-hours."]}}